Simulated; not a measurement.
{"material": "amorphous Sb₁₈Te₅₂Se₃₀", "nominal_atomic_percent": {"Sb": 18.0, "Se": 30.0, "Te": 52.0}, "how_its_cells_were_made": "A learned potential (a NEP) cooled 6 melts of about 100 atoms (starting temperature 1200 K) at 0.7 K/ps, under 0.3 GPa, and another, PET-MAD, annealed them. VASP, in r²SCAN+rVV10 without spin, then relaxed each glass's atoms and volume at 0 K. The melts were cooled under a load, which was chosen to bring six trial glasses near their measured densities. So fast a quench leaves more disorder than a real glass has, and the composition may really crystallise or unmix.", "cell": "Number 3 of 6. One cell's values scatter about the glass's.", "atoms_in_the_cell": {"Sb": 18, "Se": 30, "Te": 52}, "structure": {"method": "A learned potential's quench, last relaxed in r²SCAN+rVV10 by our DFT code.", "cubic_cell_side_angstrom": 14.935, "positions_angstrom": {"Sb": [[1.2, 9.38, 9.29], [13.29, 14.75, 5.11], [8.91, 3.0, 8.69], [9.73, 0.68, 12.19], [2.34, 14.26, 5.71], [8.41, 0.84, 5.31], [13.37, 12.68, 9.16], [6.19, 1.7, 13.26], [2.36, 13.03, 9.74], [13.13, 5.26, 5.59], [14.64, 12.04, 13.14], [9.23, 13.67, 8.44], [1.95, 6.8, 6.5], [5.47, 14.86, 7.85], [14.52, 5.59, 9.47], [7.61, 9.44, 0.25], [10.68, 11.36, 12.03], [1.19, 2.99, 6.86]], "Se": [[0.58, 4.89, 4.61], [4.04, 1.25, 6.08], [13.65, 3.55, 7.66], [10.31, 0.77, 7.1], [8.5, 2.72, 13.6], [5.34, 7.15, 11.9], [5.54, 3.83, 9.87], [0.77, 11.79, 7.96], [2.03, 4.93, 8.84], [9.08, 9.68, 2.41], [13.57, 0.06, 7.77], [2.76, 1.18, 12.37], [7.04, 2.55, 6.92], [11.07, 13.83, 10.36], [1.06, 0.9, 8.67], [14.41, 7.41, 7.36], [7.11, 13.63, 6.22], [10.38, 9.0, 13.37], [0.57, 1.2, 4.75], [7.36, 6.86, 0.39], [3.58, 13.9, 3.39], [3.26, 8.65, 7.95], [12.24, 3.04, 4.3], [7.51, 5.13, 9.61], [4.11, 12.62, 7.66], [12.98, 10.37, 11.09], [7.96, 1.09, 10.28], [14.72, 13.85, 11.12], [2.56, 10.76, 11.05], [5.28, 10.04, 1.28]], "Te": [[1.55, 8.33, 4.03], [11.46, 5.13, 10.66], [4.95, 4.09, 14.25], [9.11, 13.75, 0.94], [13.09, 2.43, 13.28], [9.64, 7.89, 5.72], [14.36, 12.1, 4.85], [11.96, 9.25, 5.04], [10.63, 6.9, 1.75], [5.96, 3.29, 2.4], [11.77, 2.4, 10.57], [6.06, 10.12, 10.08], [6.73, 13.69, 2.37], [11.77, 8.38, 9.21], [7.56, 6.45, 12.79], [12.74, 8.0, 13.12], [2.19, 9.01, 13.97], [3.39, 1.5, 9.93], [11.96, 5.72, 14.64], [3.54, 13.68, 13.1], [1.98, 2.91, 0.5], [6.39, 12.83, 10.53], [3.95, 4.86, 11.7], [6.99, 6.31, 4.57], [9.79, 3.75, 4.44], [0.29, 3.42, 11.79], [12.89, 11.81, 2.44], [0.78, 7.37, 11.67], [14.74, 10.26, 1.03], [7.7, 9.6, 7.87], [14.23, 2.62, 1.21], [5.59, 8.93, 4.37], [4.65, 5.2, 5.52], [7.8, 13.32, 12.97], [12.96, 7.4, 3.18], [2.77, 7.15, 0.91], [9.24, 9.0, 10.16], [10.17, 13.03, 4.39], [9.15, 3.31, 1.71], [3.35, 4.26, 3.17], [1.27, 5.27, 13.84], [13.76, 14.68, 1.8], [2.22, 11.96, 2.18], [7.71, 11.06, 4.1], [5.31, 0.91, 1.02], [4.55, 10.67, 13.84], [12.11, 12.93, 14.02], [10.62, 6.07, 7.83], [2.96, 10.6, 4.64], [1.24, 13.94, 14.83], [10.93, 11.93, 6.8], [10.78, 0.99, 1.63]]}}, "density": {"method": "The volume that VASP's r²SCAN+rVV10 gave after the learned potential's quench.", "known_error": "It was about 4% under the measured density in 32 chalcogenide glasses and films.", "g_per_cm3": 5.58}, "thermal_conductivity": {"method": "Calculated by the harmonic theory of Allen and Feldman, in r²SCAN+rVV10 without spin, by our plane-wave PAW DFT code. That relaxed the cell's atoms again at its volume, to 0.003 eV/Å, and found its force constants by perturbation theory, at 300 eV and Γ. They were interpolated to 4×4×4 wavevectors. The long-ranged forces of the Born charges are left out in this cell, where the filled and empty levels at that k-point, which may be a defect's, lie within 0.5 eV, and the levels there are smeared by 0.05 eV. A mode's diffusivity sums its couplings to the others by the heat flux, and we gave that sum's delta function a Gaussian's standard deviation of 0.28 meV, which is four spacings of the lower half of the modes. The modes have Bose–Einstein statistics, and the structure is frozen at every temperature. Anharmonicity, the long free paths of sound waves, any electrons' heat and a film's interfaces are left out.", "known_error": "It usually reads low, and it failed its check on changes. For about 35 chalcogenide glasses and films at room temperature, it gave a median of about 0.75 of the measured value, and 0.6 to 1.15 for eight in ten. Most bulk selenides read about 0.7, as did Ge₂Sb₂Te₅, the best-measured film, while one laboratory's films and two Te-rich glasses mostly read high. It followed the changes among bulk Ge–Ga–Se glasses, but among like tellurides it did worse than assuming none. Other temperatures are unchecked, and many such glasses soften or crystallise below 600 K.", "at_300_k_w_per_m_k": 0.165, "along_x_y_and_z_at_300_k_w_per_m_k": [0.162, 0.163, 0.169], "by_temperature_w_per_m_k": {"100 K": 0.154, "150 K": 0.16, "200 K": 0.163, "250 K": 0.164, "300 K": 0.165, "400 K": 0.165, "500 K": 0.166, "600 K": 0.166}}, "run_times": ["r²SCAN+rVV10 relaxation, perturbation theory and Allen–Feldman sums in our DFT code (100 atoms): 3,022 s on 16 vCPUs (AMD EPYC)."]}